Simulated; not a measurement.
{"formula": "SrSn2Se4", "space_group": "Pnma", "property": "electric field gradients and quadrupole couplings", "method": {"name": "r²SCAN+rVV10", "program": "dft", "known_error": "In our tests on 74 crystals, 83 quadrupole couplings of various elements lay typically 10% from the measured ones, and within 25% four times in five, though small ones can be far off."}, "notes": ["The gradients are for atoms at rest. Vzz is the tensor's principal value of largest size. A coupling is the size of eQVzz/h, for the isotope's tabulated quadrupole moment Q (Stone, IAEA, INDC(NDS)-0833, 2021). A site's number counts its element's sites in the structure's order.", "Spin–orbit coupling is left out, which can move the gradients at and beside Sn. In our tests it moved some heavy elements' by next to nothing, and Bi's in Bi₂Se₃ by over half."], "caution": "The crystal's structure or ground state is in some doubt; see the notes after the results.", "values": {"sites": {"Sr": {"Vzz_1e21_V_per_m2": 1.91, "asymmetry": 0.57, "Vzz_axis": "along c", "isotope": "87Sr", "quadrupole_coupling_size_MHz": 14.1, "highest_NQR_line_MHz": 2.29}, "Sn1": {"Vzz_1e21_V_per_m2": 3.71, "asymmetry": 0.69}, "Sn2": {"Vzz_1e21_V_per_m2": -2.8, "asymmetry": 0.29}, "Se1": {"Vzz_1e21_V_per_m2": 24.1, "asymmetry": 0.04}, "Se2": {"Vzz_1e21_V_per_m2": 32.7, "asymmetry": 0.22}, "Se3": {"Vzz_1e21_V_per_m2": 27.9, "asymmetry": 0.47}}}, "structure": {"cell": {"a": 14.968, "b": 8.788, "c": 6.957}, "sites": [["Sr", "4c", 0.229, 0.25, 0.4789], ["Sn", "4a", 0, 0, 0], ["Sn", "4c", 0.4119, 0.25, 0.9038], ["Se", "4c", 0.0673, 0.25, 0.7459], ["Se", "4c", 0.4131, 0.25, 0.265], ["Se", "8d", 0.1662, 0.5261, 0.2429]], "relaxed_in": "r²SCAN+rVV10", "starting_structure": "a calculated one from the Alexandria database"}, "ground_state": {"method": "r²SCAN+rVV10", "program": "dft", "energy_above_hull_meV_per_atom": 66, "magnetic_order": "none"}, "notes_on_the_results": {"notes": ["The remaining notes are on the crystal's structure and ground state.", "Another structure of this formula, in space group Fdd2, lies 19 meV per atom below the crystal.", "At its size, the gap in r²SCAN+rVV10 is typically 20 to 40% too narrow, by our tests, and can be under half the real one."]}, "run_times": {"this_property": ["r²SCAN+rVV10 single point with electric field gradients (28 atoms, 48 k-points): 30 s on 16 vCPUs (AMD EPYC)."]}}